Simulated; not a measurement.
{"formula": "MnFeSiO4", "space_group": "Pnma", "property": "refractive index and optical absorption", "method": {"name": "r²SCAN+U by independent particles, moved to HSE06's gap, without excitons, local fields, phonons or spin–orbit coupling", "program": "dft", "known_error": "We have no test on magnets, and in our tests on 54 other crystals with direct gaps over 1.2 eV, it missed the refractive index measured below the gap by 3% on average."}, "notes": ["In a magnet one shift for all transitions is crude, and those within an ion's own shell, which colour many such crystals, are missing.", "The onsets share the error of HSE06's gap. In our tests on 44 magnetic insulators of 3d metals, HSE06 missed the measured gap, mostly an edge of absorption, by 0.7 eV on average, and was usually too wide.", "The remaining notes are on the crystal's structure and ground state.", "In our tests on oxides, the gap in r²SCAN with a U missed measured ones by 0.5 eV on average, and was about as often too wide as too narrow.", "r²SCAN+U can choose the wrong magnetic order, or give one to a crystal that really has none."], "values": {"refractive_index_at_long_wavelengths": 1.82, "electronic_permittivity": 3.31, "refractive_index_at_589_nm": 1.85, "refractive_index_at_589_nm_by_polarisation": {"along a": 1.83, "along b": 1.85, "along c": 1.86}, "birefringence_at_long_wavelengths": 0.032, "birefringence_at_589_nm": 0.033, "abbe_number": 38, "onset_of_direct_absorption_at_1_per_μm_eV": 4.08, "onset_above_band_gap_eV": 1.05, "onset_of_direct_absorption_at_10_per_μm_eV": 4.72, "direct_absorption_at_589_nm_per_μm": 0, "efficiency_of_an_ideal_solar_cell_0.5_μm_thick_by_direct_absorption_percent": 0.3}, "measured": ["Measured: refractive index 1.84 (olivine, at 589 nm, middle principal value).", "Measured: refractive index 1.8 (olivine, at 589 nm, least principal value).", "Measured: refractive index 1.85 (olivine, at 589 nm, greatest principal value)."], "structure": {"cell": {"a": 10.438, "b": 6.2, "c": 4.881}, "sites": [["Mn", "4a", 0, 0, 0], ["Fe", "4c", 0.2184, 0.25, 0.4817], ["Si", "4c", 0.3998, 0.25, 0.9311], ["O", "4c", 0.0451, 0.25, 0.7062], ["O", "4c", 0.4048, 0.25, 0.2627], ["O", "8d", 0.1686, 0.5387, 0.2912]], "relaxed_in": "r²SCAN+U (U = 1.7 eV on Mn and 2.5 eV on Fe)", "starting_structure": "a calculated one from the Materials Project"}, "ground_state": {"method": "r²SCAN+U", "program": "dft", "energy_above_hull_meV_per_atom": 8, "magnetic_order": "antiferromagnetic"}, "notes_on_the_results": {"notes": ["Every transition is moved up by 0.59 eV, which makes the least direct gap 3.13 eV, as in HSE06. The band gap in HSE06 is 3.03 eV, and without phonons nothing is absorbed between the two.", "The transition across r²SCAN+U's least direct gap, at Γ, is forbidden or nearly so: its Kane energy 2|p|²/m is under 0.01 eV. The first transition at that point whose mean Kane energy is 1 eV or more lies 2.55 eV higher.", "Direct absorption that is under 1 per μm, but can still matter in a thick piece, begins at the least direct gap of 3.13 eV.", "Some polarisation reaches 1 per μm at 3.98 eV, and at 4.18 eV all of them do, a spread of 0.20 eV. By axis, it is first reached at 3.98 eV along a, 4.18 eV along b and 4.02 eV along c.", "Up to 10 eV, the mean ε₂, smoothed by 0.1 eV, has peaks of 0.70 at 4.8 eV, 3.2 at 8.5 eV and 3.1 at 9.4 eV.", "Sunlight (AM1.5G) offers 1.7 mA/cm² above the band gap of 3.03 eV, of which a film 500 nm thick on a mirror, with no reflection at its front, absorbs 0.1 by direct transitions. With only the radiative loss of a perfect absorber with that gap, a film's efficiency would be 0.3%."]}, "run_times": {"this_property": ["HSE06 single point with band energies (28 atoms, 30 k-points, bands at 6 k-points, spin-polarised): 82 s on 16 vCPUs (AMD EPYC).", "r²SCAN+U single point with independent-particle optics (28 atoms, 120 k-points, 60-point k-mesh for the optics, 232 bands, k·p interpolation between the k-points, spin-polarised): 83 s on 16 vCPUs (AMD EPYC).", "r²SCAN+U single point with independent-particle optics (28 atoms, 120 k-points, 1 k-point for the optics, 82 empty bands, spin-polarised): 90 s on 16 vCPUs (AMD EPYC).", "Together these used 68 vCPU-minutes."]}}